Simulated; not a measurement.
{"formula": "NaZnPO4", "space_group": "P2_1/c", "property": "point defect", "of": {"defect": "interstitial Na"}, "method": {"name": "HSE06 supercell at one k-point, with the atoms held where r²SCAN left them after a search in PBEsol, and corrected for its size", "program": "VASP 6.6.1, with our DFT code for the band gap and the permittivities, and pydefect 0.10.1 for the correction"}, "notes": ["Charges from +1 to −1 were calculated, in a supercell of 112 atoms whose images lie 12.4 Å apart. There, at one mean-value k-point, away from Γ, VASP relaxed six defect structures with PBEsol, and then, with r²SCAN, the best at each charge that the defect held. A relaxation stops, often at its first step in the second functional, once it is predicted to gain under 4 meV more in the first or 8 meV in the second, and that gain is counted. One that runs out of steps may have up to 50 meV left. The size correction (after Kumagai and Oba) uses a static permittivity of 4.7 to 5.8 by axis.", "Only its likeliest places were calculated, so a lower one may have been missed. Only the nearest neighbours are listed, so longer bonds may be left out.", "The remaining notes are on the crystal's structure and ground state.", "The gap in r²SCAN is typically 20 to 30% too narrow, by our tests."], "caution": "Some of these results are doubtful; see the notes after them.", "structure": {"cell": {"a": 5.201, "b": 9.957, "c": 8.991, "beta": 124.95}, "sites": [["Na", "4e", 0.2007, 0.1164, 0.4841], ["Zn", "4e", 0.3019, 0.6699, 0.5068], ["P", "4e", 0.4202, 0.0983, 0.2195], ["O", "4e", 0.1126, 0.1265, 0.202], ["O", "4e", 0.3055, 0.6441, 0.087], ["O", "4e", 0.4164, 0.1745, 0.0701], ["O", "4e", 0.4724, 0.553, 0.714]], "relaxed_in": "r²SCAN", "starting_structure": "a calculated one from the Materials Project"}, "values": {"host_band_gap_eV": 5.87, "stable_charges": [1, 0], "further_charges_may_be_stable": true, "transition_levels": [{"charges": "+1/0", "above_valence_band_eV": null, "below_conduction_band_eV": null}]}, "ground_state": {"method": "r²SCAN", "program": "our DFT code", "energy_above_hull_meV_per_atom": 0, "magnetic_order": "none"}, "notes_on_the_results": {"notes": ["VASP then ran HSE06 on two of the defect's structures and on the perfect cell, with the atoms held. Those are the states that were stable in r²SCAN or might become so, and the hybrid hasn't tested any other charge. The valence-band top is the perfect cell's highest level, moved by r²SCAN's step from its k-point to the true top, and the gap of 5.9 eV is HSE06's by our DFT code.", "As the Fermi level rises through the gap, the defect's charge goes from +1 to 0. (+1/0) isn't settled: at a charge of 0, the study in r²SCAN, with self-interaction taken out, traps its electron, and the hybrid binds it less than that study does, and by under 0.6 eV if at all, on a structure from that study. It isn't known whether the defect can turn negative.", "Counting from the valence-band top, the study from r²SCAN's energies, in the same gap, has (+1/0) at 5.09 eV. That study's energy at a charge of 0 isn't plain r²SCAN's, whose self-interaction tends to spread a carrier. The trapped electron's energy is taken from its orbital, as calculated in the same structure without that carrier.", "At a charge of +1, it has 6 O at 2.33 to 2.51 Å.", "With self-interaction taken out, the study in r²SCAN traps an electron 0.78 eV from the conduction-band bottom, at a charge of 0. Methods can differ by half an eV or more on such a carrier, even on one structure.", "These further numbers aren't settled. A state at a charge of 0 isn't counted, since a carrier is bound less than in r²SCAN with its self-interaction taken out. If it is counted, then by HSE06's own states, at +1 and 0, (+1/0) lies 0.20 eV inside the conduction band.", "No starting structure put a second electron into the first one's distortion, so a state with two may lie lower than any here, which would deepen its level or add one.", "HSE06 often makes so wide a gap too narrow, by a few tenths of an eV or, in the widest, by over 2 eV, so levels may lie further from one edge or both than is given, and one just inside the true gap may be missed.", "Another form of this crystal is 1 meV per atom lower, so this one may be unstable to a distortion that this supercell can't hold."], "on_the_method": {"known_error": "This sort of defect wasn't checked systematically, but donors' levels deeper than 0.1 eV were 0.3 eV from measured ones on average, and anion vacancies' 0.5 eV."}}, "run_times": {"this_property": ["Our DFT code, r²SCAN single point (28 atoms, 24 k-points): 13 s on 4 vCPUs (AMD EPYC).", "Our DFT code, HSE06 single point with band energies (28 atoms, 12 k-points, bands at 2 k-points): 97 s on 16 vCPUs (AMD EPYC).", "Our DFT code, r²SCAN single point with band energies (28 atoms, 72 k-points, bands at 4 k-points): 10 s on 16 vCPUs (AMD EPYC).", "Our DFT code, r²SCAN DFPT Γ-point phonons, permittivity and Born charges with their ground state (28 atoms, 24 k-points, further k-points of its own for the field's response): 45 s on 16 vCPUs (AMD EPYC).", "pydefect, finite-size charge corrections, 14 runs: 2 to 4 s each on 4 vCPUs (AMD EPYC), summing to 37 s.", "Its runs, timed or not, include those on the perfect crystal, and the semilocal search for the defect's structures."]}}